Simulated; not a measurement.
{"formula": "PtIn3", "space_group": "Pnma", "property": "optical response and colour of a metal", "method": {"name": "r²SCAN", "program": "dft", "known_error": "In our tests on 21 metals, its reflectance near 633 nm missed the measured one by 4 percentage points in the median, but by 19 to 28 in copper, TiN and AuAl₂, and in an earlier test by 38 in VN."}, "notes": ["The spectrum is that of independent particles, without local fields or spin–orbit coupling. The free electrons' damping isn't calculated, but taken as 0.1 eV. The transitions between bands are smeared by 0.1 eV, and their lifetimes, which would smooth peaks and dips, are left out.", "A reflectance is a flat surface's at normal incidence, and the colour is that of its mirror reflection in daylight. They and ε are means over polarisations. The film is free-standing and has that mean ε, and the sunlight is AM1.5G. The sphere is far smaller than the wavelength, and a value for a range is a mean over photon energy.", "The lowest plasmon is taken as the first energy at which ε₁ rises through zero with an ε₂ under 2, or under 5 if that zero is sharp. The strongest peak of energy loss can lie far higher. Over 8 eV ε₁ often grazes zero, so the plasmon can be many eV wide, and another zero could have counted. Its energy hasn't been tested against measurement."], "values": {"unscreened_plasma_energy_of_free_electrons_eV": 5.09, "least_unscreened_plasma_energy_over_polarisations_eV": 4.46, "polarisation_of_plasmon_and_onset": "along b", "lowest_plasmon_eV": 12.23, "interband_onset_eV": null, "reflectance_percent": {"450 nm": 69, "550 nm": 69, "633 nm": 69, "650 nm": 69}, "permittivity_at_633_nm": {"ε1": -14, "ε2": 29}, "interband_ε2": {"0.5 eV": 79, "0.75 eV": 48, "1 eV": 48, "1.25 eV": 55, "1.5 eV": 45, "2 eV": 28, "3 eV": 13, "5 eV": 6.2}, "plasmonic_quality_−ε1/ε2_at_633_nm": 0.47, "colour_CIELAB": {"L*": 87, "a*": 0, "b*": 0, "C*": 0}, "sunlight_absorbed_by_an_opaque_piece_percent": 29, "daylight_through_a_10_nm_film_percent": 15, "width_of_hyperbolic_range_eV": 0.0, "absorption_of_a_small_sphere_in_water_um2_per_um3": {"400 to 700 nm": 11, "700 to 1350 nm": 3.0}, "mean_interband_ε2_from_800_to_2500_nm": 53}, "structure": {"cell": {"a": 7.387, "b": 8.413, "c": 5.556}, "sites": [["Pt", "4c", 0.121, 0.25, 0.0559], ["In", "4c", 0.4981, 0.25, 0.9183], ["In", "8d", 0.1765, 0.5504, 0.8553]], "relaxed_in": "r²SCAN", "starting_structure": "a calculated one from the Alexandria database"}, "ground_state": {"method": "r²SCAN", "program": "dft", "energy_above_hull_meV_per_atom": 72, "magnetic_order": "none"}, "notes_on_the_results": {"notes": ["The free electrons' plasma energy is 5.09 eV (4.5 along a, 5.5 along b and 5.2 along c). The plasmon is given for light polarised along b, where the crystal conducts best. With the transitions between bands, the lowest plasmon lies at 12.23 eV, where that polarisation's ε₁ rises through zero and ε₂, with the free electrons' part, is 0.67.", "For light polarised along b, the ε₂ of the transitions between bands is already over 1 at 0.3 eV, the lowest energy that is looked at, so no onset is given. A clear window, in which it stays under 1 just above the plasmon, is looked for only where the plasmon lies under 5 eV.", "At 633 nm, depending on the polarisation, it reflects 66% along a, 67% along b and 74% along c, a contrast of 8 points.", "The absorption of a small sphere of it in water has no strong, clear peak between 0.5 and 5 eV, but rises to 86 μm² per μm³ by 5 eV. The sphere's plasmon needs ε₁ near −3.5 and a small ε₂.", "From 0.74 eV to 1.31 eV, ε₁ is negative for one polarisation and positive for another. But to count as hyperbolic it has to be larger in size than ε₂ in both, and no such range is 0.05 eV wide. Within that stretch it comes nearest at 0.96 eV, where ε is 20 + 46i along a, −26 + 40i along b and −7.5 + 66i along c.", "The remaining notes are on the crystal's structure and ground state.", "Another structure of this formula, one from Alexandria in space group Cmcm, lies 20 meV per atom below the crystal."]}, "run_times": {"this_property": ["r²SCAN single point with independent-particle optics (16 atoms, 200 k-points, 100-point k-mesh for the optics, 234 bands, k·p interpolation between the k-points): 89 s on 16 vCPUs (Intel Xeon)."]}}